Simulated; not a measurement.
{"formula": "Ca(HF)(AsF6)2", "space_group": "P2_1/c", "property": "effective masses", "method": {"name": "r²SCAN without spin–orbit coupling or phonons, as the bare bands' conductivity masses, averaged over each edge's carriers at 300 K", "program": "The DFT code and BoltzTraP2 26.3.1", "known_error": "We have no test on bands as narrow as its holes', whose masses depend strongly on the functional, and whose real carriers often hop as small polarons, while in our tests the electrons' masses of 12 semiconductors were 8% off HSE06's."}, "notes": ["A carrier's mass is the harmonic mean over directions.", "The distance to the next band is the least at one k-point, among the states within 0.1 eV of the edge.", "A density-of-states mass gives the effective density of states at 300 K, and can lie under the conductivity mass where a band isn't parabolic.", "Values are capped at 50 mₑ. A heavier mass is only rough, and the interpolation's noise can make it far too light.", "The calculated cell is nearly 2 copies of a smaller one. That folds the bands, so the next band can be the same one, brought from another wavevector.", "The remaining notes are on the crystal's structure and ground state.", "The gap of a halide in r²SCAN is typically 25 to 35% too narrow, by our tests."], "caution": "The crystal's structure or ground state is in some doubt; see the notes after the results.", "structure": {"cell": {"a": 9.602, "b": 9.384, "c": 10.519, "beta": 102.79}, "sites": [["Ca", "4e", 0.2453, 0.1635, -0.0125], ["As", "4e", 0.0059, 0.6696, 0.3227], ["As", "4e", 0.4983, 0.6317, 0.7028], ["H", "4e", 0.3171, 0.0342, 0.4083], ["F", "4e", 0.0398, 0.2549, 0.042], ["F", "4e", 0.0387, 0.5803, 0.1924], ["F", "4e", 0.1058, 0.2084, 0.7808], ["F", "4e", 0.1084, 0.546, 0.4304], ["F", "4e", 0.1477, 0.0666, 0.1774], ["F", "4e", 0.1476, 0.7192, 0.8367], ["F", "4e", 0.2616, 0.082, 0.4577], ["F", "4e", 0.3565, 0.7612, 0.202], ["F", "4e", 0.3528, 0.0304, 0.8063], ["F", "4e", 0.3939, 0.5192, 0.5855], ["F", "4e", 0.3898, 0.2569, 0.1839], ["F", "4e", 0.463, 0.5269, 0.8273], ["F", "4e", 0.4597, 0.2323, 0.9256]], "relaxed_in": "r²SCAN", "starting_structure": "a measured one from the Crystallography Open Database"}, "values": {"electron_mass_mₑ": 1.1, "electron_masses_by_direction_mₑ": {"at 9° from the normal to the ab plane": 1.1, "at 9° from a": 1.1, "along b": 1.2}, "electron_density_of_states_mass_mₑ": 1.1, "effective_density_of_conduction_states_at_300_K_per_cm3": 2.8e+19, "distance_to_the_next_conduction_band_eV": 0.38, "hole_mass_mₑ": "over 50", "hole_masses_by_direction_mₑ": {"along b": "over 50", "at 2° from c": "over 50", "at 2° from the normal to the bc plane": "over 50"}, "hole_density_of_states_mass_mₑ": 27, "effective_density_of_valence_states_at_300_K_per_cm3": 3.5e+21, "distance_to_the_next_valence_band_eV": 0.0}, "ground_state": {"method": "r²SCAN", "program": "dft", "energy_above_hull_meV_per_atom": 1, "magnetic_order": "none"}, "notes_on_the_results": {"notes": ["Holes: 56 mₑ along b, 110 at 2° from c and 860 at 2° from the normal to the bc plane, with a harmonic mean of 110. Their density-of-states mass, with all bands and valleys, is 26.7 mₑ. At the edge's own wavevector, the next band lies 0.02 eV lower. Among the states within 0.1 eV of the edge, that vertical distance falls to zero.", "The remaining notes are on the crystal's structure and ground state.", "The crystal's relaxation moved far from the starting structure."]}, "run_times": {"this_property": ["r²SCAN single point with band energies, 6 runs (68 atoms, 12 k-points): from 19 s (bands at 1 k-point) to 6.7 min (bands at 320 k-points) on 16 vCPUs (Intel Xeon), summing to 20 min.", "BoltzTraP2, band interpolation and Boltzmann transport (68 atoms, 22 bands, 272 irreducible k-points): 5 s on 4 vCPUs (Intel Xeon).", "Together these used 5.3 vCPU-hours."]}}